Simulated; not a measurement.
{"formula": "C14H16O2", "space_group": "P2_1", "property": "orbital make-up of the electronic states", "method": {"name": "r²SCAN+rVV10, with Löwdin's projections of the states", "program": "our DFT code", "known_error": "In our tests on 61 crystals, our DFT code and VASP agreed within 0.05 eV on a centre and 1 point on a share nine times in ten, but another choice of orbitals often changes a share by 10 to 60% of itself, and typically moves a centre by 0.1 eV, or by 0.3 for an early metal's d and 0.7 for a metal's p."}, "notes": ["Our DFT code projects the states on free atoms' orbitals, made orthogonal by Löwdin's method, and our own script averages over energy, so counts and shares are approximate.", "A shell's centre is the mean energy of the middle 80% of its filled states, over all its element's atoms, and its marks are the means around their 10% and 90% points. Its count includes its share of the bonds, so a formally empty shell has one too.", "What a shell has below the lowest energy that is counted, as in the 2s bands of N, O and F, is left out, so its count can be short.", "Energies are from the valence-band top, and states are counted down to −12 eV. A shell may have gaps between its marks, so its centre is a mean and needn't be a level. Weight in a distant band can pull a mark far out, and the centre too.", "The shares of the highest filled and the lowest empty state are means over any states that are degenerate with them. Those within 0.3 eV can differ, since a flatter band nearby can outweigh that state.", "The rest of the states lies in shells that aren't named, such as most elements' outer s, or in no orbital, as between the atoms.", "The remaining notes are on the crystal's structure and ground state.", "In a crystal of molecules, the gap in r²SCAN+rVV10 was typically 35 to 45% narrower than by G₀W₀ in our tests."], "structure": {"cell": {"a": 7.088, "b": 6.488, "c": 11.249, "beta": 90.73}, "sites": [["C", "2a", 0.0578, 0, 0.1824], ["C", "2a", 0.1457, 0.5166, 0.8608], ["C", "2a", 0.1533, 0.5194, 0.9962], ["C", "2a", 0.1669, 0.3133, 0.4856], ["C", "2a", 0.1953, 0.4405, 0.3879], ["C", "2a", 0.2142, 0.231, 0.7037], ["C", "2a", 0.2335, 0.3711, 0.5979], ["C", "2a", 0.2481, 0.7098, 0.8107], ["C", "2a", 0.2775, 0.3364, 0.8184], ["C", "2a", 0.2886, 0.6282, 0.4016], ["C", "2a", 0.3279, 0.5591, 0.6112], ["C", "2a", 0.344, 0.5386, 0.0564], ["C", "2a", 0.3532, 0.6877, 0.5137], ["C", "2a", 0.4022, 0.6168, 0.7329], ["H", "2a", 0.0668, 0.0118, 0.2791], ["H", "2a", 0.0706, 0.1725, 0.7109], ["H", "2a", 0.0939, 0.167, 0.4751], ["H", "2a", 0.12, 0.8541, 0.1556], ["H", "2a", 0.1415, 0.1235, 0.1437], ["H", "2a", 0.1444, 0.3938, 0.3006], ["H", "2a", 0.1496, 0.8067, 0.7611], ["H", "2a", 0.2994, 0.2215, 0.8882], ["H", "2a", 0.3051, 0.0962, 0.6908], ["H", "2a", 0.3101, 0.8042, 0.8813], ["H", "2a", 0.3135, 0.727, 0.3256], ["H", "2a", 0.3476, 0.4407, 0.1352], ["H", "2a", 0.3612, 0.6974, 0.0874], ["H", "2a", 0.4267, 0.8333, 0.525], ["H", "2a", 0.4605, 0.503, -0.0025], ["H", "2a", 0.4723, 0.2134, 0.2744], ["O", "2a", 0.0113, 0.5069, 0.0557], ["O", "2a", 0.4555, 0.434, 0.7968]], "relaxed_in": "r²SCAN+rVV10", "starting_structure": "a measured one from the Crystallography Open Database"}, "values": {"filled_shells": {"C 2p": {"electrons_per_atom": 2.8, "centre_eV": -4.5, "lower_mark_eV": -8.8, "upper_mark_eV": -1.0}, "H 1s": {"electrons_per_atom": 0.7, "centre_eV": -4.98, "lower_mark_eV": -9.3, "upper_mark_eV": -2.4}, "O 2p": {"electrons_per_atom": 4.5, "centre_eV": -3.37, "lower_mark_eV": -7.4, "upper_mark_eV": -0.3}}, "shares_within_0.3_eV_of_the_valence_band_top_percent": {"C 2p": 57, "O 2p": 36, "H 1s": 4, "the rest": 2}, "shares_within_0.3_eV_of_the_conduction_band_bottom_percent": {"C 2p": 63, "O 2p": 23, "H 1s": 7, "the rest": 7}, "shares_of_the_highest_filled_state_percent": {"C 2p": 49, "O 2p": 44, "H 1s": 5, "the rest": 2}, "shares_of_the_lowest_empty_state_percent": {"C 2p": 59, "O 2p": 27, "H 1s": 7, "the rest": 7}}, "ground_state": {"method": "r²SCAN+rVV10", "program": "our DFT code", "energy_above_hull_meV_per_atom": 150, "magnetic_order": "none"}, "notes_on_the_results": {"notes": ["The remaining notes are on the crystal's structure and ground state.", "Its volume ends 8% smaller than in the measured structure from which it began. The calculation leaves out thermal and zero-point expansion."]}, "run_times": {"this_property": ["Our DFT code, r²SCAN+rVV10 single point with density of states (64 atoms, 48 k-points, 360-point k-mesh for the density of states): 3.9 min on 16 vCPUs (Intel Xeon)."]}}